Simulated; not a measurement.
{"formula": "Sr2NiGa", "space_group": "R3m", "property": "electric field gradients and quadrupole couplings", "method": {"name": "r²SCAN+rVV10", "program": "our DFT code", "known_error": "In our tests on 74 crystals, 83 quadrupole couplings of various elements lay typically 10% from the measured ones, and within 25% four times in five, though small ones can be far off."}, "notes": ["The gradients are for atoms at rest. Vzz is the tensor's principal value of largest size. A coupling is the size of eQVzz/h, for the isotope's tabulated quadrupole moment Q (Stone, IAEA, INDC(NDS)-0833, 2021). A site's number counts its element's sites in the structure's order.", "The gradient at Ni is less sure than the known error says. In our repeats of gradients over 0.3 × 10²¹ V/m² that passed our other checks, our DFT code's and VASP's sizes differed by over a quarter at 17 of 48 sites of Ni and 12 of 44 of Ir, against 4% of all others."], "caution": "Some of these results are doubtful; see the notes after them.", "values": {"sites": {"Sr1": {"Vzz_1e21_V_per_m2": -2.25, "asymmetry": 0.0, "isotope": "87Sr", "quadrupole_coupling_size_MHz": 16.6, "highest_NQR_line_MHz": 2.77}, "Sr2": {"Vzz_1e21_V_per_m2": -2.16, "asymmetry": 0.0, "isotope": "87Sr", "quadrupole_coupling_size_MHz": 15.9, "highest_NQR_line_MHz": 2.65}, "Ni": {"Vzz_1e21_V_per_m2": 2.73, "asymmetry": 0.0, "isotope": "61Ni", "quadrupole_coupling_size_MHz": 10.7, "highest_NQR_line_MHz": 5.36}, "Ga": {"Vzz_1e21_V_per_m2": 7.13, "asymmetry": 0.0, "Vzz_axis": "along c", "isotope": "69Ga", "quadrupole_coupling_size_MHz": 29.5, "highest_NQR_line_MHz": 14.7}}}, "structure": {"cell": {"a": 4.221, "c": 24.39}, "sites": [["Sr", "3a", 0, 0, 0], ["Sr", "3a", 0, 0, 0.1708], ["Ni", "3a", 0, 0, 0.4186], ["Ga", "3a", 0, 0, 0.7521]], "relaxed_in": "r²SCAN+rVV10", "starting_structure": "a calculated one from the Alexandria database"}, "ground_state": {"method": "r²SCAN+rVV10", "program": "our DFT code", "energy_above_hull_meV_per_atom": 28, "magnetic_order": "none"}, "notes_on_the_results": {"notes": ["By Löwdin's projections, Ga's p orbital along the axis of Vzz holds 0.87 electrons, and the two across it 0.83 each on average. These counts move charge from anions to cations, so they compare only between sites with like neighbours, and to about 0.03 electron. In our tests an imbalance of under 0.2 electron followed the gradient poorly.", "At Sr1, Sr2 and Ni, a coarser mesh of k-points may change the gradient by up to a quarter, or by 0.04 × 10²¹ V/m² where it is small."]}, "run_times": {"this_property": ["Our DFT code, r²SCAN+rVV10 single point with electric field gradients, 2 runs (4 atoms): 19 s (3,200 k-points) and 48 s (10,584 k-points) on 16 vCPUs (AMD EPYC).", "Our DFT code, r²SCAN+rVV10 single point (4 atoms, 2,048 k-points): 59 s on 4 vCPUs (AMD EPYC).", "Together these used 22 vCPU-minutes."]}}